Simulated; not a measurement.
{"material": "Bi(0001) on Al₂O₃(01−12) (corundum structure)", "family": "metal films on oxides and halides", "design": {"metal": "Bi(0001)", "substrate": "Al2O3(01-12)"}, "interface": "Bi(0001) on Al₂O₃(01−12) (corundum structure)", "metal_structure": "α-arsenic", "model": "A clean film on a clean face, at 0 K. It is strained to a common cell with at least six of its atoms to a layer, and never to a smaller one or a multiple of that, even where the two lattices match, so it usually meets the face at many different sites. The work of adhesion is the work to part them, or twice the metal's surface energy if that is less. The contact angle follows from it by the Young–Dupré equation.", "method": "r²SCAN+rVV10 with PAW at 450 eV, in the DFT code. The learned potential PET-MAD searched for the face's reconstruction and the film's placing, and DFT relaxed the lowest that it found, with the ceramic's lower half held and the film's outer layers rigid. There is no dipole correction. Each material's crystal and surface energy, and an insulator's band edges, were calculated once beforehand, and aren't among this design's timed runs.", "check_against_measurements": {"summary": "The work of adhesion was compared with published wetting, mostly read at second hand (Harding 1970, Ogino 1973, Li 1992, Gladkikh 2015, and others). Nearly all is of liquid drops, whose works were divided by 0.78, the median ratio of the liquids' measured tensions to the calculated surface energies. On 46 pairs, changes were 0.73 J/m² off, against 0.84 for predicting none, but changes of substrate alone were no better than predicting none, and Fe, Co and Ni on silica came out about 1 J/m² too low. So the least change is supported only for a change of metal. A single contact angle, fitted to all pairs, does better, at 0.60. Pairs that reacted in the laboratory were left out, though some are allowed here, such as Ti on MgO. The angle was not scored, and the height and the barrier are unchecked. Three pairs that were found later, on Y₂O₃ and BaTiO₃, were missed by 0.4 to 0.6 J/m², and leave those figures nearly as they are. Only 16 of the listed crystals were compared, so the rest are unchecked, as are films of Sb, Bi and compounds.", "properties": {"work of adhesion": {"bar": "missed, with an error in a change of 0.73 J/m² where at most 0.45 was allowed, and 73% of signs right where 80% were needed", "least_change_taken_as_resolved": "0.8 J/m²"}}, "failed": {"a work of adhesion's change between two substrates": "an error in a change of 0.68 J/m², against a bar of 0.45 and 0.60 for predicting no change"}}, "warnings": ["To fit the cell, the film is strained by over 7% in one direction, far more than a thick film would hold. The work to part is that strained film's, while the metal's surface energy, which sets the contact angle and caps the work of adhesion, is the unstrained one.", "There is no spin–orbit coupling, which weakens the bonds of metallic bismuth, and lowers the conduction edge of a compound of lead or bismuth."], "work_of_adhesion_J_per_m2": 0.39, "work_to_part_J_per_m2": 0.39, "work_to_part_before_sides_relax_J_per_m2": 0.42, "work_to_part_by_PET_MAD_J_per_m2": 0.12, "given_back_as_sides_relax_J_per_m2": {"film": 0.01, "ceramic": 0.02}, "contact_angle_degrees": 76, "metal_surface_energy_J_per_m2": 0.31, "ceramic_surface_energy_mean_of_both_faces_J_per_m2": 2.17, "first_layer_above_highest_ceramic_atom_angstrom": 2.76, "first_layer_to_nearest_ceramic_atom": {"Bi–O": {"least_angstrom": 2.9, "mean_angstrom": 3.17, "film_atoms": 7, "film_atoms_near_the_least": 5, "near_means_within_angstrom": 0.35}, "Bi–Al": {"least_angstrom": 3.13, "mean_angstrom": 3.45, "film_atoms": 7, "film_atoms_near_the_least": 3, "near_means_within_angstrom": 0.35}}, "in_the_top_angstrom_of_a_cell_of_the_bare_face": "4 O and 2 Al", "area_angstrom2": 121.7, "film_principal_strains": [0.0665, -0.0791], "angle_as_laid_between_film_shortest_in_plane_bond_and_face_shortest_repeat_degrees": 0.0, "k_mesh": [5, 1, 1], "electron_barrier_with_HSE06_edges_eV": 4.4, "ceramic_HSE06_gap_on_its_mesh_eV": 8.16, "barrier_range_over_the_middle_atoms_eV": 0.22, "barrier_definition": "The bulk's HSE06 conduction edge, lined up on the electrostatic potential at the slab's middle atoms, less the slab's r²SCAN+rVV10 Fermi level. The range is the span of those atoms' line-ups. That span is between single sites of a thin, relaxed slab, and isn't the mean's error. In 173 test designs the innermost atoms alone moved the mean by at most about 0.25 eV.", "bulk_HSE06_and_r2SCAN_edges_seconds_on_16_CPUs": 27, "crystals": ["Bi is indexed in R-3m, with a = 4.521 Å, c = 12.034 Å, as DFT relaxed it. It started from the Crystallography Open Database's entry 9009658, which PET-MAD relaxed first."], "structure_relaxed_by_PET_MAD": {"cell_angstrom": [[4.752, 0.0, 0.0], [0.0, 25.602, 0.0], [0.0, 0.0, 32.96]], "elements": ["O", "O", "O", "O", "O", "O", "O", "O", "O", "O", "Al", "Al", "Al", "Al", "Al", "Al", "Al", "Al", "Al", "Al", "O", "O", "O", "O", "O", "O", "O", "O", "O", "O", "Al", "Al", "Al", "Al", "Al", "Al", "Al", "Al", "Al", "Al", "O", "O", "O", "O", "O", "O", "O", "O", "O", "O", "O", "O", "O", "O", "O", "O", "O", "O", "O", "O", "Al", "Al", "Al", "Al", "Al", "Al", "Al", "Al", "Al", "Al", "O", "O", "O", "O", "O", "O", "O", "O", "O", "O", "Al", "Al", "Al", "Al", "Al", "Al", "Al", "Al", "Al", "Al", "O", "O", "O", "O", "O", "O", "O", "O", "O", "O", "O", "O", "O", "O", "O", "O", "O", "O", "O", "O", "Al", "Al", "Al", "Al", "Al", "Al", "Al", "Al", "Al", "Al", "O", "O", "O", "O", "O", "O", "O", "O", "O", "O", "Al", "Al", "Al", "Al", "Al", "Al", "Al", "Al", "Al", "Al", "O", "O", "O", "O", "O", "O", "O", "O", "O", "O", "Bi", "Bi", "Bi", "Bi", "Bi", "Bi", "Bi", "Bi", "Bi", "Bi", "Bi", "Bi", "Bi", "Bi", "Bi", "Bi", "Bi", "Bi", "Bi", "Bi", "Bi", "Bi", "Bi", "Bi", "Bi", "Bi", "Bi", "Bi", "Bi", "Bi", "Bi", "Bi", "Bi", "Bi", "Bi", "Bi", "Bi", "Bi", "Bi", "Bi", "Bi", "Bi"], "positions_angstrom": [[1.61, 4.013, 5.5], [1.61, 9.134, 5.5], [1.61, 14.254, 5.5], [1.61, 19.374, 5.5], [1.61, 24.495, 5.5], [0.765, 1.453, 5.5], [0.765, 6.573, 5.5], [0.765, 11.694, 5.5], [0.765, 16.814, 5.5], [0.765, 21.935, 5.5], [2.241, 0.559, 5.905], [2.241, 5.68, 5.905], [2.241, 10.8, 5.905], [2.241, 15.921, 5.905], [2.241, 21.041, 5.905], [0.134, 3.12, 5.905], [0.134, 8.24, 5.905], [0.134, 13.361, 5.905], [0.134, 18.481, 5.905], [0.134, 23.602, 5.905], [3.822, 4.595, 6.42], [3.822, 9.716, 6.42], [3.822, 14.836, 6.42], [3.822, 19.957, 6.42], [3.822, 25.077, 6.42], [3.305, 2.035, 6.42], [3.305, 7.155, 6.42], [3.305, 12.276, 6.42], [3.305, 17.396, 6.42], [3.305, 22.517, 6.42], [2.391, 3.477, 7.186], [2.391, 8.597, 7.186], [2.391, 13.718, 7.186], [2.391, 18.838, 7.186], [2.391, 23.959, 7.186], [4.736, 0.916, 7.186], [4.736, 6.037, 7.186], [4.736, 11.157, 7.186], [4.736, 16.278, 7.186], [4.736, 21.398, 7.186], [1.642, 0.176, 7.635], [1.642, 5.297, 7.635], [1.642, 10.417, 7.635], [1.642, 15.538, 7.635], [1.642, 20.658, 7.635], [0.733, 2.736, 7.635], [0.733, 7.857, 7.635], [0.733, 12.978, 7.635], [0.733, 18.098, 7.635], [0.733, 23.218, 7.635], [4.014, 1.002, 8.912], [4.014, 6.122, 8.912], [4.014, 11.243, 8.912], [4.014, 16.363, 8.912], [4.014, 21.484, 8.912], [3.113, 3.562, 8.912], [3.113, 8.683, 8.912], [3.113, 13.803, 8.912], [3.113, 18.924, 8.912], [3.113, 24.044, 8.912], [0.002, 2.791, 9.304], [0.002, 7.911, 9.304], [0.002, 13.032, 9.304], [0.002, 18.152, 9.304], [0.002, 23.273, 9.304], [2.374, 0.23, 9.304], [2.374, 5.351, 9.304], [2.374, 10.471, 9.304], [2.374, 15.592, 9.304], [2.374, 20.712, 9.304], [1.456, 1.672, 9.998], [1.456, 6.793, 9.998], [1.456, 11.913, 9.998], [1.456, 17.034, 9.998], [1.456, 22.154, 9.998], [0.92, 4.233, 9.998], [0.92, 9.353, 9.998], [0.92, 14.474, 9.998], [0.92, 19.594, 9.998], [0.92, 24.715, 9.998], [0.001, 0.556, 10.69], [0.001, 5.676, 10.698], [0.003, 10.8, 10.695], [0.003, 15.913, 10.704], [0.004, 21.038, 10.688], [2.372, 3.118, 10.693], [2.373, 8.238, 10.693], [2.373, 13.358, 10.705], [2.376, 18.473, 10.689], [2.374, 23.598, 10.694], [4.012, 2.345, 11.088], [4.013, 7.462, 11.091], [4.017, 12.587, 11.094], [4.016, 17.707, 11.09], [4.016, 22.83, 11.089], [3.111, 4.905, 11.092], [3.115, 10.022, 11.088], [3.112, 15.145, 11.096], [3.117, 20.27, 11.084], [3.114, 25.386, 11.089], [1.638, 3.175, 12.368], [1.641, 8.289, 12.368], [1.65, 13.412, 12.389], [1.646, 18.539, 12.361], [1.648, 23.657, 12.378], [0.732, 0.609, 12.364], [0.723, 5.73, 12.384], [0.735, 10.85, 12.368], [0.73, 15.974, 12.386], [0.737, 21.103, 12.362], [2.38, 4.993, 12.817], [2.391, 10.118, 12.809], [2.388, 15.223, 12.832], [2.395, 20.358, 12.799], [2.387, 25.468, 12.81], [4.731, 2.436, 12.808], [4.737, 7.541, 12.814], [4.74, 12.683, 12.824], [4.745, 17.78, 12.812], [4.742, 22.916, 12.811], [3.81, 3.862, 13.59], [3.822, 8.978, 13.59], [3.824, 14.111, 13.603], [3.826, 19.231, 13.583], [3.822, 24.349, 13.592], [3.301, 1.302, 13.586], [3.302, 6.425, 13.597], [3.308, 11.54, 13.586], [3.309, 16.675, 13.596], [3.314, 21.79, 13.585], [2.248, 2.784, 14.095], [2.251, 7.906, 14.089], [2.259, 13.02, 14.152], [2.261, 18.148, 14.081], [2.257, 23.27, 14.123], [0.122, 0.222, 14.085], [0.11, 5.342, 14.14], [0.123, 10.465, 14.091], [0.122, 15.59, 14.152], [0.128, 20.707, 14.08], [1.598, 4.441, 14.52], [1.61, 9.569, 14.507], [1.611, 14.695, 14.526], [1.612, 19.819, 14.49], [1.6, 24.935, 14.517], [0.761, 1.888, 14.495], [0.775, 7.012, 14.521], [0.758, 12.124, 14.512], [0.782, 17.273, 14.506], [0.775, 22.366, 14.515], [6.634, 19.752, 17.559], [4.518, 16.037, 17.435], [7.308, 12.438, 17.431], [5.231, 8.762, 17.477], [8.122, 5.084, 17.442], [6.062, 1.461, 17.574], [3.894, 23.36, 17.505], [4.184, 20.874, 19.177], [6.837, 17.155, 19.046], [4.86, 13.542, 19.046], [7.534, 9.923, 19.056], [5.652, 6.243, 19.052], [8.377, 2.62, 19.166], [6.226, 24.497, 19.106], [6.914, 21.798, 21.836], [4.877, 18.14, 21.836], [7.592, 14.483, 21.836], [5.556, 10.825, 21.836], [8.271, 7.168, 21.836], [6.235, 3.51, 21.836], [4.198, -0.147, 21.836], [7.14, 19.359, 23.449], [5.103, 15.702, 23.449], [7.819, 12.044, 23.449], [5.782, 8.387, 23.449], [8.498, 4.729, 23.449], [6.461, 1.072, 23.449], [4.424, 23.017, 23.449], [4.651, 20.578, 25.848], [7.366, 16.921, 25.848], [5.33, 13.264, 25.848], [8.045, 9.606, 25.848], [6.008, 5.948, 25.848], [8.724, 2.291, 25.848], [6.687, 24.236, 25.848], [6.914, 21.798, 27.46], [4.877, 18.14, 27.46], [7.592, 14.483, 27.46], [5.556, 10.825, 27.46], [8.271, 7.168, 27.46], [6.235, 3.51, 27.46], [4.198, -0.147, 27.46]]}, "structure_relaxed_by_DFT": {"cell_angstrom": [[4.752, 0.0, 0.0], [0.0, 25.602, 0.0], [0.0, 0.0, 32.96]], "elements": ["O", "O", "O", "O", "O", "O", "O", "O", "O", "O", "Al", "Al", "Al", "Al", "Al", "Al", "Al", "Al", "Al", "Al", "O", "O", "O", "O", "O", "O", "O", "O", "O", "O", "Al", "Al", "Al", "Al", "Al", "Al", "Al", "Al", "Al", "Al", "O", "O", "O", "O", "O", "O", "O", "O", "O", "O", "O", "O", "O", "O", "O", "O", "O", "O", "O", "O", "Al", "Al", "Al", "Al", "Al", "Al", "Al", "Al", "Al", "Al", "O", "O", "O", "O", "O", "O", "O", "O", "O", "O", "Al", "Al", "Al", "Al", "Al", "Al", "Al", "Al", "Al", "Al", "O", "O", "O", "O", "O", "O", "O", "O", "O", "O", "O", "O", "O", "O", "O", "O", "O", "O", "O", "O", "Al", "Al", "Al", "Al", "Al", "Al", "Al", "Al", "Al", "Al", "O", "O", "O", "O", "O", "O", "O", "O", "O", "O", "Al", "Al", "Al", "Al", "Al", "Al", "Al", "Al", "Al", "Al", "O", "O", "O", "O", "O", "O", "O", "O", "O", "O", "Bi", "Bi", "Bi", "Bi", "Bi", "Bi", "Bi", "Bi", "Bi", "Bi", "Bi", "Bi", "Bi", "Bi", "Bi", "Bi", "Bi", "Bi", "Bi", "Bi", "Bi", "Bi", "Bi", "Bi", "Bi", "Bi", "Bi", "Bi", "Bi", "Bi", "Bi", "Bi", "Bi", "Bi", "Bi", "Bi", "Bi", "Bi", "Bi", "Bi", "Bi", "Bi"], "positions_angstrom": [[1.61, 4.013, 5.5], [1.61, 9.134, 5.5], [1.61, 14.254, 5.5], [1.61, 19.374, 5.5], [1.61, 24.495, 5.5], [0.765, 1.453, 5.5], [0.765, 6.573, 5.5], [0.765, 11.694, 5.5], [0.765, 16.814, 5.5], [0.765, 21.935, 5.5], [2.241, 0.559, 5.905], [2.241, 5.68, 5.905], [2.241, 10.8, 5.905], [2.241, 15.921, 5.905], [2.241, 21.041, 5.905], [0.134, 3.12, 5.905], [0.134, 8.24, 5.905], [0.134, 13.361, 5.905], [0.134, 18.481, 5.905], [0.134, 23.602, 5.905], [3.822, 4.595, 6.42], [3.822, 9.716, 6.42], [3.822, 14.836, 6.42], [3.822, 19.957, 6.42], [3.822, 25.077, 6.42], [3.305, 2.035, 6.42], [3.305, 7.155, 6.42], [3.305, 12.276, 6.42], [3.305, 17.396, 6.42], [3.305, 22.517, 6.42], [2.391, 3.477, 7.186], [2.391, 8.597, 7.186], [2.391, 13.718, 7.186], [2.391, 18.838, 7.186], [2.391, 23.959, 7.186], [4.736, 0.916, 7.186], [4.736, 6.037, 7.186], [4.736, 11.157, 7.186], [4.736, 16.278, 7.186], [4.736, 21.398, 7.186], [1.642, 0.176, 7.635], [1.642, 5.297, 7.635], [1.642, 10.417, 7.635], [1.642, 15.538, 7.635], [1.642, 20.658, 7.635], [0.733, 2.736, 7.635], [0.733, 7.857, 7.635], [0.733, 12.978, 7.635], [0.733, 18.098, 7.635], [0.733, 23.218, 7.635], [4.014, 1.002, 8.912], [4.014, 6.122, 8.912], [4.014, 11.243, 8.912], [4.014, 16.363, 8.912], [4.014, 21.484, 8.912], [3.113, 3.562, 8.912], [3.113, 8.683, 8.912], [3.113, 13.803, 8.912], [3.113, 18.924, 8.912], [3.113, 24.044, 8.912], [0.002, 2.791, 9.304], [0.002, 7.911, 9.304], [0.002, 13.032, 9.304], [0.002, 18.152, 9.304], [0.002, 23.273, 9.304], [2.374, 0.23, 9.304], [2.374, 5.351, 9.304], [2.374, 10.471, 9.304], [2.374, 15.592, 9.304], [2.374, 20.712, 9.304], [1.456, 1.672, 9.998], [1.456, 6.793, 9.998], [1.456, 11.913, 9.998], [1.456, 17.034, 9.998], [1.456, 22.154, 9.998], [0.92, 4.233, 9.998], [0.92, 9.353, 9.998], [0.92, 14.474, 9.998], [0.92, 19.594, 9.998], [0.92, 24.715, 9.998], [-0.0, 0.553, 10.689], [0.001, 5.675, 10.701], [0.003, 10.8, 10.694], [0.002, 15.91, 10.704], [0.001, 21.036, 10.687], [2.372, 3.118, 10.692], [2.375, 8.236, 10.691], [2.374, 13.357, 10.705], [2.376, 18.47, 10.688], [2.374, 23.596, 10.695], [4.011, 2.342, 11.079], [4.015, 7.459, 11.083], [4.018, 12.584, 11.083], [4.017, 17.706, 11.082], [4.015, 22.828, 11.081], [3.109, 4.903, 11.085], [3.115, 10.02, 11.079], [3.11, 15.144, 11.087], [3.114, 20.269, 11.078], [3.111, 25.385, 11.081], [1.638, 3.171, 12.362], [1.645, 8.285, 12.361], [1.652, 13.41, 12.38], [1.645, 18.539, 12.354], [1.649, 23.653, 12.374], [0.726, 0.606, 12.359], [0.722, 5.73, 12.383], [0.734, 10.846, 12.36], [0.728, 15.973, 12.38], [0.729, 21.103, 12.358], [2.378, 4.993, 12.814], [2.391, 10.12, 12.798], [2.384, 15.217, 12.824], [2.384, 20.354, 12.792], [2.381, 25.462, 12.804], [4.731, 2.437, 12.797], [4.744, 7.536, 12.808], [4.744, 12.682, 12.815], [4.745, 17.773, 12.808], [4.743, 22.916, 12.804], [3.81, 3.866, 13.563], [3.826, 8.982, 13.569], [3.826, 14.112, 13.578], [3.819, 19.234, 13.568], [3.819, 24.353, 13.566], [3.296, 1.304, 13.569], [3.306, 6.43, 13.578], [3.308, 11.544, 13.558], [3.308, 16.677, 13.571], [3.307, 21.791, 13.57], [2.249, 2.787, 14.09], [2.26, 7.912, 14.081], [2.264, 13.024, 14.156], [2.261, 18.145, 14.078], [2.259, 23.271, 14.134], [0.114, 0.225, 14.082], [0.106, 5.344, 14.158], [0.12, 10.472, 14.089], [0.117, 15.586, 14.156], [0.111, 20.713, 14.079], [1.604, 4.449, 14.507], [1.616, 9.582, 14.488], [1.62, 14.706, 14.511], [1.6, 19.828, 14.47], [1.6, 24.947, 14.504], [0.75, 1.903, 14.478], [0.778, 7.024, 14.51], [0.754, 12.134, 14.498], [0.775, 17.284, 14.492], [0.766, 22.376, 14.506], [6.838, 19.67, 17.33], [4.612, 15.951, 17.259], [7.455, 12.377, 17.252], [5.277, 8.672, 17.272], [8.216, 5.022, 17.187], [6.18, 1.334, 17.36], [4.014, 23.323, 17.221], [4.385, 20.825, 18.933], [6.952, 17.07, 18.861], [5.013, 13.449, 18.889], [7.588, 9.844, 18.878], [5.757, 6.13, 18.838], [8.506, 2.544, 18.925], [6.364, 24.369, 18.908], [6.867, 21.826, 21.425], [4.83, 18.169, 21.425], [7.546, 14.512, 21.425], [5.509, 10.854, 21.425], [8.225, 7.196, 21.425], [6.188, 3.539, 21.425], [4.151, -0.118, 21.425], [7.093, 19.388, 23.037], [5.057, 15.731, 23.037], [7.772, 12.073, 23.037], [5.736, 8.416, 23.037], [8.451, 4.758, 23.037], [6.414, 1.101, 23.037], [4.378, 23.046, 23.037], [4.604, 20.607, 25.436], [7.32, 16.95, 25.436], [5.283, 13.292, 25.436], [7.998, 9.635, 25.436], [5.962, 5.977, 25.436], [8.677, 2.32, 25.436], [6.641, 24.265, 25.436], [6.867, 21.826, 27.049], [4.83, 18.169, 27.049], [7.546, 14.512, 27.049], [5.509, 10.854, 27.049], [8.225, 7.196, 27.049], [6.188, 3.539, 27.049], [4.151, -0.118, 27.049]]}, "run_times": ["search of a film's placings with PET-MAD (192 atoms): 113 s on 16 vCPUs (Intel Xeon).", "r²SCAN+rVV10 relaxation of a slab, 5 runs (42 to 192 atoms): 59 to 1,271 s each on 16 vCPUs (AMD EPYC).", "r²SCAN+rVV10 levels of a slab (192 atoms): 99 s on 16 vCPUs (AMD EPYC)."]}